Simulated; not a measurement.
{"formula": "NiPd2Pt2", "space_group": "R-3m", "property": "magnetic ground state among collinear orders", "method": {"name": "r²SCAN", "program": "dft", "known_error": "On metals of V to Ni other than oxides and halides in our tests, it told rightly whether a magnet has a net moment or is an antiferromagnet in 82 of 96, made strong magnets' net moments 14% too large on average, and gave moments to 13 of 22 that have no magnetic order. Its competing phases and elements may have used any of our builds. Put on one zero, their energies agreed within 0.13 meV per atom in nine of ten, but about one magnetic run in fifty ended in another state."}, "notes": ["The moments are spins alone, and a site's is that within a sphere whose radius is about 0.4 of its atom's shortest bond.", "The values with spin–orbit coupling rest on a further run, with no atom moved and the spins started along c. All the others leave it out.", "Moments that are too large can reverse the polarisation's sign, as they do in iron.", "In our tests r²SCAN made most magnetic metals' net moments too large, a few by over half. A weak moment can be several times too large, and even a large one may not be real."], "caution": "Some of these results are doubtful; see the notes after them.", "values": {"magnetic_order": "ferromagnetic", "kind_of_order_is_decided_in_this_method": true, "net_moment_μB_per_formula_unit": 2.35, "magnetisation_T": 0.38, "site_moments_μB": {"Ni": 1.16, "Pd": 0.35, "Pt": 0.3}, "spin_polarisation_at_fermi_level_percent": -43, "with_spin_orbit": {"sizes_of_spin_moments_μB": {"Ni": 1.13, "Pd": 0.33, "Pt": 0.27}, "net_spin_moment_μB_per_formula_unit": 2.23}, "without_it_on_the_same_k_points": {"sizes_of_spin_moments_μB": {"Ni": 1.16, "Pd": 0.36, "Pt": 0.3}, "net_spin_moment_μB_per_formula_unit": 2.38}, "list_of_orders": [{"order": "parallel spins", "energy_meV_per_magnetic_atom": 0}, {"order": "spins opposed in none of the Ni–Ni pairs at 2.74 Å and half at 11.23 Å", "energy_meV_per_magnetic_atom": 10.0}, {"order": "spins opposed in none of the Ni–Ni pairs at 2.74 Å and all at 11.23 Å", "energy_meV_per_magnetic_atom": 18.0}, {"order": "spins opposed in 1/3 of the Ni–Ni pairs at 2.74 Å and 5/6 at 11.23 Å", "energy_meV_per_magnetic_atom": 66}]}, "structure": {"cell": {"a": 2.739, "c": 33.359}, "sites": [["Ni", "3a", 0, 0, 0], ["Pd", "6c", 0, 0, 0.1324], ["Pt", "6c", 0, 0, 0.395]], "relaxed_in": "r²SCAN", "starting_structure": "a calculated one from the Alexandria database"}, "ground_state": {"method": "r²SCAN", "program": "dft", "energy_above_hull_meV_per_atom": 10}, "notes_on_the_results": {"notes": ["By their coarse meshes of k-points, the list's energies can be several meV off.", "The polarisation is averaged over about 0.1 eV, and is negative since it favours the minority spin.", "Another structure of this formula, one built by analogy with a form of CoPd₂Pt₂, in space group I4/mmm, lies 10 meV per atom below the crystal.", "This is the lowest state found from nine collinear starts. The list's distances and energies, per Ni, are from rougher runs with fewer k-points, on the structure relaxed from parallel spins. With the two compared states relaxed and with the full k-points, the best other state of short period (spins opposed in none of the pairs at 2.74 Å and all at 11.23 Å) lies 14.1 meV per Ni higher. An order that turns over less often, as with two layers up and two down, or unevenly, as with one spin in four, lies closer to parallel spins, at +7.9 meV per Ni with the full k-points, but isn't counted as the best other state. The list leaves out further states, from +89 up."]}}